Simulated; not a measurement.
{"formula": "Ca2Au7Ga2", "space_group": "C2/m", "property": "Mössbauer parameters", "of": {"nucleus": "197Au"}, "method": {"name": "r²SCAN", "program": "dft", "known_error": "Those of linear gold(I) were 11 to 38% too small, and those of square-planar gold(III) up to 1.9 mm/s off, most of all where the measured one is near zero."}, "notes": ["Spin–orbit coupling is left out, which can move the gradients at and beside Au. In our tests it moved some heavy elements' by next to nothing, and Bi's in Bi₂Se₃ by over half.", "The line was fitted to shifts from −1.47 to +2.45 mm/s, so one outside that range may be further off."], "values": {"sites": {"Au1": {"isomer_shift_mm_per_s": null, "quadrupole_splitting_mm_per_s": 3.22, "Vzz_1e21_V_per_m2": 28.9, "asymmetry": 0.57, "Vzz_axis": "at 86° to its shortest bond (to Au)"}, "Au2": {"isomer_shift_mm_per_s": null, "quadrupole_splitting_mm_per_s": 2.2, "Vzz_1e21_V_per_m2": 20.7, "asymmetry": 0.02, "Vzz_axis": "at 74° to its shortest bond (to Ga)"}, "Au3": {"isomer_shift_mm_per_s": null, "quadrupole_splitting_mm_per_s": -1.87, "Vzz_1e21_V_per_m2": -16.8, "asymmetry": 0.55, "Vzz_axis": "towards a neighbouring Au"}}}, "structure": {"cell": {"a": 10.272, "b": 9.157, "c": 5.378, "beta": 116.48}, "sites": [["Ca", "4g", 0, 0.2465, 0], ["Au", "2c", 0, 0, 0.5], ["Au", "4i", 0.2778, 0, 0.0085], ["Au", "8j", 0.1605, 0.2569, 0.6431], ["Ga", "4i", 0.2763, 0, 0.5152]], "relaxed_in": "r²SCAN", "starting_structure": "a calculated one from the Alexandria database"}, "ground_state": {"method": "r²SCAN", "program": "dft", "energy_above_hull_meV_per_atom": 75, "magnetic_order": "none"}, "notes_on_the_results": {"notes": ["The parameters are for atoms at rest. Velocities are for the γ ray of 77.3 keV. The splitting has the sign of eQVzz, for the ground level's tabulated quadrupole moment Q of +547 mb (Stone, IAEA, INDC(NDS)-0833, 2021). A site's number counts its element's sites in the structure's order.", "At Au1 the isomer shift comes out as +2.40 mm/s.", "At Au2 the isomer shift comes out as +2.44 mm/s.", "At Au3 the isomer shift comes out as +2.90 mm/s.", "By Löwdin's projections in the DFT code, Au1's d orbitals hold 9.70 electrons, and dxy + dx²−y² − (dxz + dyz)/2 − dz² is −0.04, with z along the axis of Vzz; Au2's d orbitals hold 9.70 electrons, and dxy + dx²−y² − (dxz + dyz)/2 − dz² is −0.04, with z along the axis of Vzz; Au3's d orbitals hold 9.68 electrons, and dxy + dx²−y² − (dxz + dyz)/2 − dz² is +0.04, with z along the axis of Vzz. These counts move charge from anions to cations, so they compare only between sites with like neighbours, and to about 0.03 electron. A positive imbalance makes Vzz more positive, but uneven p orbitals, which aren't counted, often outweigh it.", "The isomer shift is against a source in Pt, from the density at the nucleus by a straight line that is fitted to the measured shifts of 12 sites. It misses those by nearly a fifth of their range, so the shift isn't given as a value."]}, "run_times": {"this_property": ["r²SCAN single point with electric field gradients (11 atoms, 936 k-points): 73 s on 16 vCPUs (Intel Xeon).", "r²SCAN single point with electric field gradients on a coarser k-mesh as a check (11 atoms, 441 k-points): 61 s on 4 vCPUs (Intel Xeon).", "r²SCAN single point (11 atoms, 441 k-points): 25 s on 16 vCPUs (AMD EPYC).", "Together these used 30 vCPU-minutes."]}}